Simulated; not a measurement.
{"material": "amorphous SiO₂/largely crystalline HfO₂ with an oxide layer of 75% Mo and 25% Pa", "family": "dipole layers between amorphous silica and largely crystalline hafnia", "design": {"dopant": "Pa", "codopant": "Mo", "share": 75}, "added_cations_1e14_per_cm2": {"Mo": 5.44, "Pa": 1.81}, "method": "Learned potentials made this structure. NEP89 quenched the two films, and PET-MAD relaxed them, and then, with every mass set to 25 u, melted the middle of the stack at 5000 K, held it at 3200 K for 4.5 ps, cooled it to 1400 K in 9 ps and then to 100 K, and relaxed it. r²SCAN at 500 eV (PAW, Γ point, dipole correction) then relaxed it for up to 12 steps, towards 0.12 eV/Å. Atoms tagged 0 stayed where the potentials put them, and those tagged 2 moved as one body. The undoped stacks' and crystalline oxides' values were calculated beforehand in the DFT code, with the same PAW files. A threshold shift is the vacuum step of a blank, which is the same stack with a layer of HfO₂, less this stack's.", "check_against_measurements": "This method missed its check: for six elements, differences between mean shifts were 0.32 V off, where 0.25 was allowed and predicting no change gives 0.44. That supports a large change's direction, and not its size. The other quantities are unchecked. No measured shift was compared for Mo. No measured shift was compared for Pa.", "limits": "There is no silicon channel, gate metal or fixed charge, and the layer was put at the interface by hand. The potentials have no explicit long-range electrostatics. PET-MAD's energies favour large dipoles more than r²SCAN's do, so it probably exaggerates differences between layers. The slab's free faces can set its gap. The melt's height is fixed by an assumed volume for each oxide, which the added thickness mostly repeats.", "note": "This is one small glass. Its step scatters from glass to glass by 0.6 to 1.2 V, depending on the layer, so only the mean of many is a prediction. A state's shares are as the DFT code divides it among the atoms, and another division would give other shares.", "zero_of_the_shifts": "The blank only adds HfO₂ to HfO₂, which should shift nothing, yet its vacuum step lies 0.26 ± 0.05 V from that of the stack with no layer, for an unknown cause. So the zero of these shifts is unsure by about that much, and those from the blank were mostly more negative than the measured ones. This layer's mean shift is negative from the blank and positive from the stack with no layer, so the calculation doesn't show which way it moves a threshold.", "threshold_shift_of_all_cells_V": {"mean": -0.238, "standard_error": 0.08, "cells": 124, "mean_from_the_stack_with_no_layer": 0.026}, "r2SCAN": {"vacuum_step_hafnia_less_silica_eV": -0.588, "slab_gap_eV": 2.541, "highest_filled_state_shares": {"O": 0.94, "Si": 0.0, "Hf": 0.04, "Pa": 0.0, "Mo": 0.02}, "lowest_empty_state_shares": {"O": 0.34, "Si": 0.02, "Hf": 0.02, "Pa": 0.06, "Mo": 0.56}, "threshold_shift_V": -0.689, "largest_force_left_eV_per_angstrom": 0.109, "dopants": {"Mo": {"effective_coordination_number": 4.0, "oxygen_bond_angstrom": 1.797, "share_of_its_oxygens_on_Si": 0.21, "share_of_its_oxygens_on_Hf": 0.39}, "Pa": {"effective_coordination_number": 5.05, "oxygen_bond_angstrom": 2.153, "share_of_its_oxygens_on_Si": 0.1, "share_of_its_oxygens_on_Hf": 0.4}}, "Si_O_Si_bridges": 44, "oxygens_on_one_Si": 7, "O_O_bonds": 0}, "structure_from_the_learned_potentials": {"cell_angstrom": [10.5, 10.5, 31.0], "elements": "O O O O O O Si O Si Si Si O O O O O Si Si Si O O O O O O Si Si Si O O O Si O O O O Si O O O O Si O O O O Si Si O O Si Si O O Si O O O O O Si Si Si Si O O O Si O O O Si O O Hf O O Hf Hf Hf O O O Hf O O O O Hf O O O Hf O O Hf O O O O Hf O Hf O O Hf O O O O O O Hf Hf Hf O Hf Hf O O O Hf Hf O Hf O O O Hf O Hf O O O O O O O O Hf Hf O O Hf O O Pa O O O Mo Mo Mo Pa O O Mo O Mo O O O O O O O O O O O O O Mo O O", "tags": "0100011001001011101011011001110111101000011011110111000011000001101010102222111211211221221221212221112212222111221111111222111212112121212222111111111111111111111111111111111", "positions_angstrom": [[2.609, 7.785, 8.467], [6.967, 5.396, 11.774], [5.663, 5.964, 8.684], [4.306, 8.141, 6.518], [8.296, 1.01, 6.355], [7.715, 8.377, 12.151], [8.159, 2.047, 12.182], [8.242, 5.737, 7.679], [5.286, 4.387, 8.618], [0.471, 5.36, 11.278], [10.488, 8.053, 6.632], [6.395, 3.799, 7.608], [2.608, 2.976, 9.941], [2.153, 3.563, 5.898], [5.164, 3.678, 10.056], [1.414, 8.927, 10.514], [5.339, 2.756, 13.213], [8.825, 5.439, 6.192], [1.263, 7.747, 9.344], [3.838, 4.085, 7.956], [4.589, 1.126, 10.206], [4.16, 5.845, 11.981], [0.274, 1.742, 6.188], [9.604, 5.886, 11.942], [5.813, 7.079, 13.463], [6.728, 1.001, 6.685], [0.624, 3.317, 6.433], [1.397, 8.821, 12.1], [7.831, 7.371, 9.803], [8.538, 1.685, 10.63], [6.477, 1.127, 8.313], [5.689, 0.25, 9.429], [4.026, 2.673, 12.227], [9.295, 9.675, 10.428], [6.721, 9.899, 10.33], [6.797, 8.0, 7.703], [1.03, 3.01, 9.538], [1.538, 8.068, 6.115], [9.853, 0.628, 8.383], [2.889, 5.972, 6.443], [6.051, 10.086, 6.262], [2.836, 6.098, 12.869], [0.58, 1.541, 10.155], [4.785, 4.361, 5.539], [0.481, 1.681, 14.464], [1.614, 5.167, 12.409], [4.05, 2.605, 10.604], [9.664, 0.719, 9.966], [9.567, 6.902, 5.894], [0.203, 4.016, 10.483], [7.889, 8.804, 10.622], [8.344, 5.092, 12.621], [9.976, 4.324, 5.863], [4.895, 9.647, 8.583], [7.15, 6.618, 8.496], [6.222, 2.207, 5.702], [5.536, 4.326, 13.605], [1.075, 6.438, 10.238], [7.487, 4.775, 5.429], [0.604, 3.731, 7.987], [3.409, 4.463, 6.422], [5.507, 8.925, 7.265], [6.265, 3.812, 5.988], [5.644, 5.688, 12.702], [2.285, 7.671, 12.72], [0.049, 7.833, 8.284], [8.728, 3.516, 12.6], [2.859, 7.511, 6.883], [0.257, 9.913, 15.869], [9.984, 9.557, 6.284], [8.77, 0.873, 13.108], [9.77, 0.587, 6.776], [8.929, 3.659, 23.556], [1.936, 8.91, 23.563], [7.179, 10.324, 24.042], [3.679, 1.264, 25.571], [9.053, 7.127, 19.852], [3.859, 0.921, 20.341], [1.912, 4.02, 21.38], [5.431, 2.411, 25.144], [0.355, 7.769, 21.266], [7.158, 7.457, 21.403], [3.684, 8.955, 25.522], [0.057, 0.872, 20.29], [0.03, 8.472, 18.176], [1.932, 6.188, 23.754], [7.182, 6.514, 25.566], [0.518, 2.742, 20.721], [7.181, 5.074, 24.04], [1.932, 3.66, 23.559], [3.156, 4.023, 19.411], [5.434, 3.657, 23.558], [3.68, 10.323, 24.045], [1.761, 5.754, 20.402], [8.931, 8.908, 23.56], [9.438, 10.132, 17.511], [0.182, 6.514, 25.568], [5.43, 0.936, 23.756], [7.181, 1.265, 25.566], [5.424, 7.546, 19.397], [7.225, 0.714, 20.062], [2.454, 3.624, 16.585], [8.93, 2.411, 25.142], [3.682, 3.706, 25.516], [7.625, 1.147, 18.124], [1.933, 7.659, 25.146], [1.931, 0.938, 23.755], [0.18, 1.266, 25.569], [3.683, 6.512, 25.567], [1.976, 0.063, 20.258], [2.261, 7.907, 19.456], [5.752, 2.082, 20.387], [0.181, 10.325, 24.044], [3.681, 5.074, 24.04], [7.269, 5.983, 19.825], [8.636, 0.657, 15.766], [5.284, 3.722, 21.449], [3.641, 6.239, 19.904], [8.659, 1.802, 20.958], [3.162, 5.832, 14.438], [7.181, 4.602, 21.882], [5.432, 7.66, 25.142], [1.931, 2.411, 25.144], [0.18, 8.956, 25.52], [5.51, 8.666, 21.357], [3.836, 10.098, 21.923], [3.471, 2.474, 21.497], [8.931, 0.935, 23.754], [2.066, 8.848, 21.374], [5.429, 8.908, 23.557], [8.956, 8.593, 21.405], [5.437, 5.075, 19.98], [5.432, 6.186, 23.752], [0.111, 4.847, 22.022], [7.179, 8.957, 25.516], [6.479, 9.712, 14.45], [7.181, 3.708, 25.518], [8.106, 5.691, 14.102], [0.178, 3.707, 25.515], [0.181, 5.075, 24.041], [8.932, 7.66, 25.145], [8.932, 6.187, 23.754], [0.095, 10.124, 21.96], [9.08, 3.716, 21.356], [8.512, 4.487, 19.675], [10.496, 0.991, 18.345], [5.913, 8.363, 17.375], [7.735, 8.942, 17.799], [4.059, 8.095, 16.019], [5.204, 3.146, 17.314], [7.857, 5.467, 16.086], [10.058, 0.292, 14.478], [3.023, 6.662, 16.119], [6.554, 1.574, 16.301], [3.274, 1.475, 18.404], [5.469, 10.409, 16.906], [7.298, 8.291, 13.994], [3.636, 5.989, 17.679], [0.428, 7.113, 19.274], [9.48, 5.588, 16.392], [5.44, 10.083, 19.837], [3.772, 7.603, 21.476], [8.961, 9.944, 19.865], [6.99, 7.297, 15.681], [8.959, 8.666, 14.393], [3.729, 4.995, 21.91], [7.055, 6.016, 17.73], [1.46, 7.23, 16.231], [5.308, 1.936, 14.597], [7.176, 10.024, 21.851], [0.676, 9.85, 12.983], [7.515, 3.71, 16.004], [3.494, 3.162, 17.847], [0.418, 5.742, 18.313], [6.554, 2.152, 12.312]]}, "structure_after_r2SCAN": {"cell_angstrom": [10.5, 10.5, 31.0], "elements": "O O O O O O Si O Si Si Si O O O O O Si Si Si O O O O O O Si Si Si O O O Si O O O O Si O O O O Si O O O O Si Si O O Si Si O O Si O O O O O Si Si Si Si O O O Si O O O Si O O Hf O O Hf Hf Hf O O O Hf O O O O Hf O O O Hf O O Hf O O O O Hf O Hf O O Hf O O O O O O Hf Hf Hf O Hf Hf O O O Hf Hf O Hf O O O Hf O Hf O O O O O O O O Hf Hf O O Hf O O Pa O O O Mo Mo Mo Pa O O Mo O Mo O O O O O O O O O O O O O Mo O O", "tags": "0100011001001011101011011001110111101000011011110111000011000001101010102222111211211221221221212221112212222111221111111222111212112121212222111111111111111111111111111111111", "positions_angstrom": [[2.609, 7.785, 8.467], [7.003, 5.495, 11.735], [5.663, 5.964, 8.684], [4.306, 8.141, 6.518], [8.296, 1.01, 6.355], [7.802, 8.378, 12.128], [8.201, 2.166, 12.152], [8.242, 5.737, 7.679], [5.286, 4.387, 8.618], [0.527, 5.412, 11.302], [10.488, 8.053, 6.632], [6.395, 3.799, 7.608], [2.635, 2.978, 9.96], [2.153, 3.563, 5.898], [5.181, 3.681, 10.056], [1.394, 8.988, 10.454], [5.407, 2.851, 13.204], [8.825, 5.439, 6.192], [1.267, 7.768, 9.336], [3.838, 4.085, 7.956], [4.597, 1.129, 10.217], [4.191, 5.936, 11.917], [0.274, 1.742, 6.188], [9.652, 5.968, 11.911], [5.832, 7.183, 13.416], [6.728, 1.001, 6.685], [0.624, 3.317, 6.433], [1.441, 8.913, 12.038], [7.85, 7.394, 9.779], [8.563, 1.778, 10.6], [6.477, 1.127, 8.313], [5.692, 0.25, 9.433], [4.073, 2.688, 12.252], [9.287, 9.732, 10.422], [6.716, 9.9, 10.338], [6.797, 8.0, 7.703], [1.056, 3.038, 9.55], [1.538, 8.068, 6.115], [9.853, 0.628, 8.383], [2.889, 5.972, 6.443], [6.051, 10.086, 6.262], [2.895, 6.218, 12.842], [0.591, 1.57, 10.142], [4.785, 4.361, 5.539], [0.578, 1.798, 14.348], [1.661, 5.267, 12.451], [4.075, 2.614, 10.629], [9.665, 0.769, 9.96], [9.567, 6.902, 5.894], [0.275, 4.059, 10.514], [7.911, 8.824, 10.606], [8.374, 5.224, 12.604], [9.976, 4.324, 5.863], [4.895, 9.647, 8.583], [7.15, 6.618, 8.496], [6.222, 2.207, 5.702], [5.563, 4.434, 13.549], [1.132, 6.472, 10.245], [7.487, 4.775, 5.429], [0.604, 3.731, 7.987], [3.409, 4.463, 6.422], [5.507, 8.925, 7.265], [6.265, 3.812, 5.988], [5.672, 5.796, 12.65], [2.356, 7.786, 12.64], [0.049, 7.833, 8.284], [8.736, 3.639, 12.605], [2.859, 7.511, 6.883], [0.381, 10.056, 15.792], [9.984, 9.557, 6.284], [8.829, 1.004, 13.076], [9.77, 0.587, 6.776], [9.189, 3.854, 23.49], [2.196, 9.105, 23.497], [7.44, 10.518, 23.975], [3.94, 1.459, 25.504], [9.316, 7.288, 19.839], [4.114, 1.112, 20.273], [2.152, 4.223, 21.31], [5.691, 2.606, 25.078], [0.615, 7.969, 21.216], [7.407, 7.656, 21.371], [3.945, 9.15, 25.455], [0.312, 1.063, 20.208], [0.249, 8.658, 18.15], [2.192, 6.383, 23.687], [7.442, 6.709, 25.499], [0.778, 2.936, 20.629], [7.441, 5.268, 23.974], [2.192, 3.855, 23.493], [3.375, 4.27, 19.285], [5.694, 3.852, 23.491], [3.941, 10.518, 23.979], [2.01, 5.974, 20.344], [9.191, 9.103, 23.493], [9.633, 10.279, 17.474], [0.443, 6.709, 25.502], [5.69, 1.131, 23.69], [7.442, 1.46, 25.5], [5.65, 7.744, 19.384], [7.48, 0.896, 20.024], [2.742, 3.785, 16.472], [9.19, 2.606, 25.075], [3.943, 3.901, 25.449], [7.863, 1.348, 18.086], [2.194, 7.854, 25.079], [2.192, 1.133, 23.689], [0.441, 1.461, 25.502], [3.943, 6.707, 25.5], [2.234, 0.268, 20.206], [2.508, 8.12, 19.398], [6.016, 2.254, 20.373], [0.441, 10.52, 23.978], [3.942, 5.268, 23.974], [7.54, 6.144, 19.83], [8.763, 0.807, 15.718], [5.539, 3.918, 21.39], [3.897, 6.437, 19.852], [8.928, 1.974, 20.898], [3.278, 6.045, 14.406], [7.445, 4.814, 21.802], [5.692, 7.855, 25.075], [2.192, 2.606, 25.077], [0.441, 9.151, 25.453], [5.754, 8.857, 21.31], [4.109, 10.307, 21.851], [3.714, 2.693, 21.372], [9.191, 1.13, 23.687], [2.315, 9.047, 21.314], [5.69, 9.103, 23.491], [9.212, 8.785, 21.354], [5.685, 5.259, 19.918], [5.692, 6.38, 23.685], [0.361, 5.037, 21.95], [7.439, 9.152, 25.45], [6.485, 9.818, 14.286], [7.442, 3.902, 25.452], [8.14, 5.877, 14.063], [0.438, 3.902, 25.449], [0.441, 5.27, 23.975], [9.192, 7.855, 25.078], [9.192, 6.382, 23.688], [0.338, 10.319, 21.882], [9.348, 3.885, 21.298], [8.77, 4.653, 19.619], [10.714, 1.149, 18.264], [6.029, 8.608, 17.402], [7.889, 9.108, 17.705], [4.218, 8.41, 15.926], [5.465, 3.314, 17.306], [7.998, 5.724, 16.082], [10.155, 0.41, 14.401], [3.233, 6.954, 16.053], [6.83, 1.827, 16.294], [3.488, 1.672, 18.348], [5.744, 10.635, 16.873], [7.338, 8.395, 13.956], [3.909, 6.304, 17.601], [0.686, 7.288, 19.229], [9.62, 5.988, 16.295], [5.694, 10.256, 19.737], [4.013, 7.804, 21.434], [9.192, 10.115, 19.786], [6.983, 7.456, 15.677], [8.978, 8.825, 14.39], [3.978, 5.188, 21.829], [7.268, 6.219, 17.737], [1.662, 7.48, 16.215], [5.51, 2.1, 14.625], [7.424, 10.221, 21.785], [0.715, 9.939, 12.915], [7.755, 3.942, 16.004], [3.731, 3.344, 17.777], [0.635, 5.92, 18.261], [6.594, 2.253, 12.262]]}, "run_times": ["melt and quench of 2 cells with the learned potential PET-MAD, 64 runs (175 atoms): 2,319 to 5,600 s each on 4 vCPUs (AMD EPYC, Intel Xeon).", "r²SCAN relaxation, 127 runs (175 atoms): 278 to 2,631 s each on 16 vCPUs (AMD EPYC, Intel Xeon).", "HSE06 single point, 4 runs (175 atoms): 526 to 1,227 s each on 16 vCPUs (AMD EPYC, Intel Xeon)."]}